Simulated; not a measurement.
{"formula": "NaLaIn2Br6", "space_group": "R3", "property": "effective masses", "method": {"name": "r²SCAN+rVV10 without spin–orbit coupling or phonons, as the bare bands' conductivity masses, averaged over each edge's carriers at 300 K", "program": "The DFT code and BoltzTraP2 26.3.1"}, "notes": ["A carrier's mass is the harmonic mean over directions.", "The distance to the next band is the least at one k-point, among the states within 0.1 eV of the edge.", "A density-of-states mass gives the effective density of states at 300 K, and can lie under the conductivity mass where a band isn't parabolic.", "Spin–orbit coupling on its heavy atoms can change the masses markedly.", "Coordinates of k are in the reciprocal axes of the conventional cell.", "The remaining notes are on the crystal's structure and ground state.", "The gap of a halide in r²SCAN+rVV10 is typically 25 to 35% too narrow, by our tests."], "caution": "Some of these results are doubtful; see the notes after them.", "values": {"electron_mass_mₑ": 32, "electron_masses_by_direction_mₑ": {"in the ab plane": 43, "along c": 21}, "electron_density_of_states_mass_mₑ": 18, "effective_density_of_conduction_states_at_300_K_per_cm3": 1.9e+21, "conduction_bottom_at": "zone-boundary point k = (0, 0, 1.5)", "distance_to_the_next_conduction_band_eV": 0.05, "hole_mass_mₑ": 4.6, "hole_masses_by_direction_mₑ": {"in the ab plane": 5.7, "along c": 3.4}, "hole_density_of_states_mass_mₑ": 7.4, "effective_density_of_valence_states_at_300_K_per_cm3": 5.1e+20, "valence_top_at": "near k = (0, 0, 1.17)", "distance_to_the_next_valence_band_eV": 0.02}, "structure": {"cell": {"a": 7.999, "c": 19.084}, "sites": [["Na", "3a", 0, 0, 0], ["La", "3a", 0, 0, 0.4955], ["In", "3a", 0, 0, 0.2738], ["In", "3a", 0, 0, 0.7797], ["Br", "9b", 0.0771, 0.72, 0.0653], ["Br", "9b", 0.0821, 0.3513, 0.57]], "relaxed_in": "r²SCAN+rVV10", "starting_structure": "a calculated one from the Alexandria database"}, "ground_state": {"method": "r²SCAN+rVV10", "program": "dft", "energy_above_hull_meV_per_atom": 68, "magnetic_order": "none"}, "notes_on_the_results": {"on_the_method": {"known_error": "We have no test on bands as narrow as its electrons' and holes', whose masses depend strongly on the functional, and whose real carriers often hop as small polarons."}}, "run_times": {"this_property": ["r²SCAN+rVV10 single point with band energies, 2 runs (10 atoms, 3×3×3 k-mesh): 11 s (bands at 1 k-point) and 19 s (bands at 30 k-points) on 4 vCPUs (Intel Xeon).", "r²SCAN+rVV10 single point with band energies, 4 runs (10 atoms, 3×3×3 k-mesh): from 6 s (bands at 55 k-points) to 31 s (bands at 320 k-points) on 16 vCPUs, summing to 84 s.", "BoltzTraP2, band interpolation and Boltzmann transport (10 atoms, 10 bands, 270 irreducible k-points): 5 s on 4 vCPUs (Intel Xeon).", "Together these used 25 vCPU-minutes."]}}